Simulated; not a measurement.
{"material": "amorphous SiO₂/largely crystalline HfO₂ with an oxide layer of 75% P and 25% Po", "family": "dipole layers between amorphous silica and largely crystalline hafnia", "design": {"dopant": "P", "codopant": "Po", "share": 25}, "added_cations_1e14_per_cm2": {"P": 5.44, "Po": 1.81}, "method": "Learned potentials made this structure. NEP89 quenched the two films, and PET-MAD relaxed them, and then, with every mass set to 25 u, melted the middle of the stack at 5000 K, held it at 3200 K for 4.5 ps, cooled it to 1400 K in 9 ps and then to 100 K, and relaxed it. r²SCAN at 500 eV (PAW, Γ point, dipole correction) then relaxed it for up to 12 steps, towards 0.12 eV/Å. Atoms tagged 0 stayed where the potentials put them, and those tagged 2 moved as one body. The undoped stacks' and crystalline oxides' values were calculated beforehand in the DFT code, with the same PAW files. A threshold shift is the vacuum step of a blank, which is the same stack with a layer of HfO₂, less this stack's. In trials with P alone, no chain of bonds joined the silica to the hafnia in 3 of 16 cells. The shift of such a cell is that of two separate faces with the oxide between them, and not of a bonded gate stack.", "check_against_measurements": "This method missed its check: for six elements, differences between mean shifts were 0.32 V off, where 0.25 was allowed and predicting no change gives 0.44. That supports a large change's direction, and not its size. The other quantities are unchecked. No measured shift was compared for P. No measured shift was compared for Po.", "limits": "There is no silicon channel, gate metal or fixed charge, and the layer was put at the interface by hand. The potentials have no explicit long-range electrostatics. PET-MAD's energies favour large dipoles more than r²SCAN's do, so it probably exaggerates differences between layers. The slab's free faces can set its gap. The melt's height is fixed by an assumed volume for each oxide, which the added thickness mostly repeats.", "note": "This is one small glass. Its step scatters from glass to glass by 0.6 to 1.2 V, depending on the layer, so only the mean of many is a prediction. A state's shares are as the DFT code divides it among the atoms, and another division would give other shares.", "zero_of_the_shifts": "The blank only adds HfO₂ to HfO₂, which should shift nothing, yet its vacuum step lies 0.26 ± 0.05 V from that of the stack with no layer, for an unknown cause. So the zero of these shifts is unsure by about that much, and those from the blank were mostly more negative than the measured ones.", "threshold_shift_of_all_cells_V": {"mean": -1.216, "standard_error": 0.086, "cells": 121, "mean_from_the_stack_with_no_layer": -0.967}, "r2SCAN": {"vacuum_step_hafnia_less_silica_eV": 1.044, "slab_gap_eV": 1.602, "highest_filled_state_shares": {"Si": 0.0, "O": 0.96, "Hf": 0.04, "P": 0.0, "Po": 0.0}, "lowest_empty_state_shares": {"Si": 0.03, "O": 0.46, "Hf": 0.01, "P": 0.0, "Po": 0.5}, "threshold_shift_V": -3.066, "largest_force_left_eV_per_angstrom": 0.094, "dopants": {"P": {"effective_coordination_number": 3.9, "oxygen_bond_angstrom": 1.54, "share_of_its_oxygens_on_Si": 0.09, "share_of_its_oxygens_on_Hf": 0.74}, "Po": {"effective_coordination_number": 3.23, "oxygen_bond_angstrom": 2.012, "share_of_its_oxygens_on_Si": 0.29, "share_of_its_oxygens_on_Hf": 0.57}}, "Si_O_Si_bridges": 46, "oxygens_on_one_Si": 4, "O_O_bonds": 0}, "structure_from_the_learned_potentials": {"cell_angstrom": [10.5, 10.5, 30.0], "elements": "Si O Si O Si O Si Si O O O Si O Si O O O Si O O O O Si O Si O O O O Si O O O O O O Si Si Si Si Si O O O O O Si O O O O O O O O O Si O O O Si Si O O O Si O Si O O Si Si O O Hf Hf O O Hf O Hf O O O O Hf Hf O Hf O Hf O O Hf O O O O O Hf O Hf O O O O Hf O O O O Hf O O Hf O O Hf Hf O O Hf O Hf Hf O Hf O O O Hf O O O Hf O O O O O O Hf Hf O P O O O O P O Po O P O O O P O O O P O P O O Po O O O O", "tags": "010100001111110111111101100110010010111010000111100000100001010011010010121221122121122112221112211121211111221211112211122212121221221222121222111111111111111111111111111", "positions_angstrom": [[3.743, 9.258, 7.183], [4.613, 4.223, 11.011], [0.996, 9.025, 6.341], [3.751, 1.756, 10.714], [5.669, 6.847, 7.349], [3.729, 0.395, 7.396], [1.188, 6.043, 6.022], [9.689, 3.949, 5.791], [8.331, 8.676, 12.523], [5.168, 7.48, 13.735], [8.402, 3.866, 12.189], [8.749, 1.095, 9.216], [1.177, 7.454, 9.963], [1.551, 4.256, 10.648], [6.398, 7.084, 8.774], [8.032, 6.093, 13.464], [3.831, 2.776, 13.079], [7.691, 4.503, 13.511], [0.172, 4.535, 9.847], [1.682, 9.974, 10.293], [6.143, 4.119, 13.313], [1.578, 2.954, 11.644], [3.985, 4.706, 6.143], [7.78, 0.616, 12.323], [2.82, 1.99, 12.093], [5.349, 4.508, 5.218], [6.988, 3.467, 7.051], [8.87, 2.386, 10.163], [2.343, 0.543, 12.594], [10.188, 5.199, 8.456], [9.614, 4.097, 7.418], [10.413, 10.264, 12.261], [8.946, 6.193, 8.741], [3.477, 3.138, 6.382], [1.851, 5.579, 11.553], [4.702, 2.614, 8.464], [4.669, 4.127, 12.668], [8.555, 7.07, 12.289], [4.065, 3.17, 9.864], [4.295, 1.884, 7.079], [7.739, 3.343, 10.811], [2.595, 9.152, 6.034], [4.532, 5.652, 7.394], [8.241, 4.316, 5.085], [0.747, 9.041, 7.952], [2.648, 3.884, 9.489], [1.136, 7.03, 11.535], [7.664, 6.852, 10.969], [10.122, 6.821, 12.043], [8.18, 1.117, 6.047], [0.695, 7.567, 5.675], [9.844, 1.242, 8.056], [0.072, 10.287, 5.853], [0.232, 5.026, 5.204], [5.232, 10.381, 12.886], [2.716, 5.594, 5.618], [6.854, 4.629, 5.9], [5.634, 1.477, 6.267], [7.288, 1.22, 8.458], [6.366, 2.457, 11.004], [9.772, 1.103, 6.405], [8.894, 10.056, 11.826], [5.046, 8.304, 6.846], [3.22, 8.6, 8.576], [7.265, 4.566, 9.837], [7.54, 6.152, 9.538], [6.85, 6.189, 6.41], [1.717, 8.769, 9.203], [0.929, 5.877, 7.633], [10.278, 2.436, 5.607], [1.45, 9.883, 11.91], [7.044, 1.832, 6.962], [6.194, 0.987, 18.266], [3.024, 3.153, 22.902], [2.426, 8.423, 16.139], [1.775, 6.645, 24.488], [5.878, 4.9, 24.912], [3.78, 1.572, 16.638], [4.794, 10.211, 17.22], [0.628, 4.896, 24.915], [1.776, 3.147, 24.488], [1.529, 7.232, 19.636], [8.273, 3.147, 22.903], [7.165, 4.426, 19.741], [10.072, 0.136, 17.988], [9.687, 8.395, 23.384], [7.025, 3.148, 24.489], [3.503, 3.118, 18.727], [0.346, 0.683, 16.153], [0.631, 8.396, 24.909], [4.438, 8.399, 23.384], [5.552, 10.149, 23.099], [4.364, 5.092, 20.788], [3.32, 10.292, 20.691], [9.542, 5.888, 18.989], [0.63, 1.398, 24.911], [8.272, 6.65, 22.902], [7.958, 10.428, 19.426], [8.239, 3.845, 14.893], [7.992, 0.101, 17.224], [3.071, 4.901, 24.86], [8.451, 6.504, 20.695], [0.301, 6.644, 23.099], [3.516, 8.759, 17.735], [4.3, 9.357, 15.415], [1.839, 4.772, 21.124], [8.328, 3.094, 20.796], [6.57, 6.969, 20.153], [0.303, 3.148, 23.098], [3.022, 10.147, 22.901], [1.681, 10.08, 15.354], [9.688, 4.896, 23.385], [9.281, 4.819, 21.374], [6.29, 8.78, 17.698], [0.138, 8.405, 18.961], [6.446, 0.097, 15.86], [8.322, 1.401, 24.86], [1.774, 10.146, 24.486], [2.767, 6.512, 20.87], [9.575, 1.55, 21.186], [3.521, 0.621, 18.784], [9.688, 1.398, 23.385], [5.88, 1.398, 24.914], [7.024, 6.648, 24.487], [0.27, 1.181, 19.623], [3.072, 8.398, 24.859], [3.052, 3.269, 20.787], [3.072, 1.399, 24.854], [3.755, 8.364, 21.229], [8.319, 4.899, 24.857], [4.438, 4.899, 23.385], [1.217, 9.893, 19.925], [8.323, 8.398, 24.86], [8.272, 10.149, 22.903], [5.964, 9.223, 14.465], [5.551, 3.148, 23.1], [3.022, 6.648, 22.902], [5.88, 8.4, 24.911], [7.266, 7.981, 15.56], [0.299, 10.147, 23.099], [7.133, 6.356, 17.49], [4.44, 1.398, 23.383], [7.026, 10.148, 24.49], [5.551, 6.65, 23.097], [3.075, 1.872, 17.945], [1.754, 8.329, 12.328], [4.966, 5.763, 15.624], [1.526, 1.771, 17.812], [1.127, 4.657, 18.134], [9.058, 3.22, 16.068], [5.48, 10.089, 20.196], [6.016, 0.445, 11.2], [1.832, 1.739, 20.614], [7.341, 7.814, 17.081], [8.799, 10.234, 10.153], [8.268, 2.218, 16.875], [0.794, 8.104, 17.15], [6.576, 0.531, 19.734], [9.54, 8.083, 20.848], [8.649, 8.413, 17.646], [10.351, 2.625, 15.524], [10.191, 4.612, 18.387], [3.929, 5.404, 13.284], [4.303, 6.408, 14.471], [4.176, 1.518, 21.359], [9.165, 10.476, 15.59], [5.741, 5.586, 18.99], [9.749, 3.285, 19.185], [9.352, 4.462, 16.984], [2.905, 6.99, 14.804], [6.777, 1.776, 20.615]]}, "structure_after_r2SCAN": {"cell_angstrom": [10.5, 10.5, 30.0], "elements": "Si O Si O Si O Si Si O O O Si O Si O O O Si O O O O Si O Si O O O O Si O O O O O O Si Si Si Si Si O O O O O Si O O O O O O O O O Si O O O Si Si O O O Si O Si O O Si Si O O Hf Hf O O Hf O Hf O O O O Hf Hf O Hf O Hf O O Hf O O O O O Hf O Hf O O O O Hf O O O O Hf O O Hf O O Hf Hf O O Hf O Hf Hf O Hf O O O Hf O O O Hf O O O O O O Hf Hf O P O O O O P O Po O P O O O P O O O P O P O O Po O O O O", "tags": "010100001111110111111101100110010010111010000111100000100001010011010010121221122121122112221112211121211111221211112211122212121221221222121222111111111111111111111111111", "positions_angstrom": [[3.743, 9.258, 7.183], [4.514, 4.322, 10.968], [0.996, 9.025, 6.341], [3.756, 1.815, 10.715], [5.669, 6.847, 7.349], [3.729, 0.395, 7.396], [1.188, 6.043, 6.022], [9.689, 3.949, 5.791], [8.359, 8.765, 12.458], [4.874, 7.776, 13.672], [8.308, 3.984, 12.206], [8.748, 1.151, 9.222], [1.169, 7.467, 9.956], [1.519, 4.252, 10.62], [6.398, 7.084, 8.774], [7.959, 6.247, 13.458], [3.726, 2.95, 13.057], [7.544, 4.678, 13.489], [0.133, 4.516, 9.836], [1.684, 9.996, 10.282], [6.008, 4.354, 13.201], [1.532, 2.942, 11.589], [3.985, 4.706, 6.143], [7.762, 0.706, 12.281], [2.81, 2.044, 12.09], [5.349, 4.508, 5.218], [6.988, 3.467, 7.051], [8.822, 2.452, 10.162], [2.37, 0.58, 12.562], [10.188, 5.199, 8.456], [9.614, 4.097, 7.418], [10.418, 10.378, 12.224], [8.946, 6.193, 8.741], [3.477, 3.138, 6.382], [1.798, 5.582, 11.512], [4.702, 2.614, 8.464], [4.511, 4.331, 12.64], [8.542, 7.164, 12.278], [4.029, 3.214, 9.849], [4.295, 1.884, 7.079], [7.699, 3.422, 10.826], [2.595, 9.152, 6.034], [4.532, 5.652, 7.394], [8.241, 4.316, 5.085], [0.747, 9.041, 7.952], [2.598, 3.884, 9.434], [1.112, 7.048, 11.534], [7.668, 6.913, 10.952], [10.096, 6.842, 12.022], [8.18, 1.117, 6.047], [0.695, 7.567, 5.675], [9.844, 1.242, 8.056], [0.072, 10.287, 5.853], [0.232, 5.026, 5.204], [5.135, 10.734, 12.816], [2.716, 5.594, 5.618], [6.854, 4.629, 5.9], [5.634, 1.477, 6.267], [7.288, 1.22, 8.458], [6.318, 2.549, 10.996], [9.772, 1.103, 6.405], [8.897, 10.152, 11.819], [5.046, 8.304, 6.846], [3.22, 8.6, 8.576], [7.229, 4.613, 9.818], [7.545, 6.185, 9.546], [6.85, 6.189, 6.41], [1.717, 8.78, 9.213], [0.929, 5.877, 7.633], [10.278, 2.436, 5.607], [1.444, 9.935, 11.91], [7.044, 1.832, 6.962], [5.817, 1.414, 18.123], [2.653, 3.719, 22.837], [2.072, 8.746, 16.022], [1.405, 7.21, 24.423], [5.508, 5.465, 24.847], [3.367, 2.007, 16.546], [4.396, 10.65, 17.125], [0.258, 5.461, 24.85], [1.405, 3.713, 24.423], [1.251, 7.76, 19.481], [7.903, 3.712, 22.837], [6.819, 5.017, 19.759], [9.74, 0.475, 17.964], [9.316, 8.961, 23.319], [6.655, 3.713, 24.424], [3.119, 3.571, 18.633], [0.063, 0.968, 16.134], [0.26, 8.961, 24.843], [4.067, 8.965, 23.319], [5.182, 10.714, 23.034], [3.997, 5.641, 20.686], [2.958, 10.813, 20.649], [9.208, 6.385, 18.886], [0.26, 1.963, 24.846], [7.902, 7.216, 22.836], [7.583, 10.924, 19.338], [7.955, 4.026, 14.892], [7.65, 0.503, 17.168], [2.701, 5.466, 24.795], [8.072, 7.025, 20.618], [-0.069, 7.209, 23.034], [3.096, 9.216, 17.607], [3.927, 9.745, 15.302], [1.47, 5.326, 21.051], [7.978, 3.631, 20.752], [6.179, 7.529, 20.079], [-0.067, 3.713, 23.033], [2.651, 10.712, 22.835], [1.331, 10.392, 15.169], [9.318, 5.461, 23.32], [8.93, 5.372, 21.302], [5.861, 9.142, 17.572], [-0.185, 8.895, 18.871], [6.108, 0.47, 15.775], [7.952, 1.966, 24.795], [1.404, 10.711, 24.42], [2.395, 7.046, 20.809], [9.192, 2.073, 21.12], [3.156, 1.072, 18.706], [9.318, 1.964, 23.319], [5.509, 1.963, 24.848], [6.653, 7.214, 24.422], [-0.111, 1.635, 19.58], [2.702, 8.963, 24.794], [2.659, 3.798, 20.717], [2.701, 1.965, 24.788], [3.394, 8.906, 21.164], [7.949, 5.464, 24.792], [4.067, 5.464, 23.32], [0.887, 10.396, 19.902], [7.952, 8.964, 24.795], [7.901, 10.715, 22.838], [5.623, 9.547, 14.464], [5.181, 3.714, 23.035], [2.652, 7.214, 22.836], [5.51, 8.966, 24.846], [6.95, 8.331, 15.484], [-0.071, 10.712, 23.033], [6.8, 6.763, 17.457], [4.069, 1.963, 23.318], [6.655, 10.714, 24.424], [5.181, 7.215, 23.032], [2.693, 2.318, 17.877], [1.709, 8.369, 12.309], [4.808, 5.998, 15.52], [1.145, 2.177, 17.751], [0.804, 5.139, 18.062], [8.822, 3.554, 16.104], [5.12, 10.625, 20.13], [6.037, 0.574, 11.169], [1.42, 2.309, 20.515], [6.971, 8.206, 17.022], [8.799, 10.297, 10.143], [8.03, 2.595, 16.958], [0.408, 8.564, 17.0], [6.201, 1.051, 19.62], [9.196, 8.582, 20.66], [8.252, 8.861, 17.582], [10.102, 2.949, 15.553], [9.872, 5.102, 18.337], [3.763, 5.625, 13.211], [4.085, 6.658, 14.419], [3.79, 2.074, 21.276], [8.844, 10.9, 15.532], [5.375, 6.108, 18.978], [9.407, 3.804, 19.142], [9.064, 4.874, 16.898], [2.685, 7.196, 14.802], [6.412, 2.345, 20.415]]}, "run_times": ["melt and quench of 2 cells with the learned potential PET-MAD, 64 runs (171 atoms): 2,550 to 6,141 s each on 4 vCPUs (AMD EPYC, Intel Xeon).", "r²SCAN relaxation, 126 runs (171 atoms): 370 to 3,231 s each on 16 vCPUs (AMD EPYC, Intel Xeon).", "HSE06 single point, 4 runs (171 atoms): 713 to 1,000 s each on 16 vCPUs (AMD EPYC)."]}